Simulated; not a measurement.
{"formula": "BiCu3S3", "space_group": "P2_12_12_1", "property": "point defect", "of": {"defect": "Cr on Cu's site", "site": ["Cu", "4a", 0.0645, 0.1734, 0.5962]}, "method": {"name": "r²SCAN supercell at one k-point, searched from several starting structures in PBEsol, corrected for its size, and set against HSE06's band edges", "program": "VASP 6.6.1, with our DFT code for the band edges and the permittivity, and pydefect 0.10.1 for the correction", "known_error": "Twenty-nine levels of Ti to Cu, nearly all in tetrahedral semiconductors, were 0.2 eV from measured ones on average, but both in gaps of over 3.5 eV were 0.8 too high; formation energies were 0.5 eV off for Schottky and Frenkel pairs, nearly all in halides, and a like calculation of neutral oxygen vacancies was 0.8 eV off."}, "notes": ["The remaining notes are on the crystal's structure and ground state.", "r²SCAN puts Cu's and Ag's filled d levels too high, so such a compound's gap is typically 0.6 to 1.1 eV too narrow, and can close.", "With spin–orbit coupling a gap in r²SCAN is usually too narrow, so it needn't be nearer the real one than the gap without."], "caution": "Some of these results are doubtful; see the notes after them.", "values": {"host_band_gap_eV": 1.71, "stable_charges": [2, 1, 0, -1], "transition_levels": [{"charges": "+2/+1", "above_valence_band_eV": 0.33, "below_conduction_band_eV": 1.38}, {"charges": "+1/0", "above_valence_band_eV": 0.99, "below_conduction_band_eV": 0.72}, {"charges": "0/-1", "above_valence_band_eV": 1.45, "below_conduction_band_eV": 0.26}], "formation_energy_with_fermi_level_at_valence_band_top_eV": {"+2": 0.49, "+1": 0.81, "0": 1.8, "-1": 3.25}, "formation_energy_with_fermi_level_in_mid_gap_eV": 1.67, "growth_for_these_energies": {"favours_the_defect": "most", "chemical_potentials_from_elements_at_0_K_eV": {"Cr": -1.78, "Cu": 0.0}, "in_equilibrium_with": ["the phases into which the crystal would decompose, in its place", "elemental Cu", "solid Cu₃S₂ (structure by analogy)", "solid CuCr₂S₄ from the Materials Project"]}, "unpaired_electrons": {"+2": 3, "+1": 4, "0": 5, "-1": 4}, "capture_of_a_carrier": {"charge_before": 0, "captures": "hole", "zero_phonon_line_eV": 0.99, "relaxation_energy_eV": 0.23, "mean_phonon_energy_meV": 21, "huang_rhys_factor": 11.1, "classical_barrier_to_nonradiative_capture_eV": 0.63, "emission_peak_if_radiative_eV": 0.76, "emission_width_at_300_K_eV": 0.26}}, "structure": {"cell": {"a": 6.659, "b": 7.73, "c": 10.46}, "sites": [["Bi", "4a", 0.1232, 0.1961, 0.263], ["Cu", "4a", 0.0256, 0.5599, 0.5417], ["Cu", "4a", 0.0645, 0.1734, 0.5962], ["Cu", "4a", 0.1282, 0.3637, 0.9145], ["S", "4a", 0.0932, 0.8088, 0.4271], ["S", "4a", 0.1019, 0.8271, 0.0585], ["S", "4a", 0.118, 0.5514, 0.7491]], "relaxed_in": "r²SCAN", "starting_structure": "a measured one from the Crystallography Open Database"}, "ground_state": {"method": "r²SCAN", "program": "our DFT code", "energy_above_hull_meV_per_atom": 12, "magnetic_order": "none"}, "notes_on_the_results": {"notes": ["Charges from +3 to −1 were calculated, in a supercell of 56 atoms whose images lie 10.2 Å apart. There, at one mean-value k-point, away from Γ, VASP relaxed 33 defect structures with PBEsol, and then, with r²SCAN, the best at each charge that the defect held. A relaxation stops, often at its first step in the second functional, once it is predicted to gain under 4 meV more in the first or 8 meV in the second, and that gain is counted. One that runs out of steps may have up to 50 meV left. The size correction (after Kumagai and Oba) uses a static permittivity of 12.9 to 15.9 by axis. Of three sites it is on the one that is lowest at a charge of +3, by 0.03 and 0.11 eV in PBEsol. Its other charges were started only there, and on another site its levels may differ.", "Aligned by the mean electrostatic potential, HSE06's valence-band top lies 0.70 eV below r²SCAN's, and its conduction-band bottom level with r²SCAN's, whose gap is 1.00 eV with the supercell's settings. These values leave out spin–orbit coupling, which narrows the ground state's gap by 0.38 eV. Unless it is said below, a deep level stays put while those edges move, so its depth changes by that edge's shift.", "At a charge of +2, with three unpaired electrons and 82% of the atoms' spin on one Cr, it has 4 S at 2.32 to 2.43 Å and 1 Cu at 2.81 Å, where Cu had 3 S at 2.23 to 2.29 Å and 1 Cu at 2.72 Å (of which 1 Cu is now 2.97 Å away), and lies 0.6 Å off the site. At a charge of +1, with four unpaired electrons and 91% of the atoms' spin on one Cr, it has 4 S at 2.35 to 2.53 Å and 1 Cu at 2.77 Å, where Cu had 3 S at 2.23 to 2.29 Å and 1 Cu at 2.72 Å (of which 1 Cu is now 3.36 Å away), and lies 0.7 Å off the site. At a charge of 0, with five unpaired electrons and 87% of the atoms' spin on one Cr, it has 4 S at 2.41 to 2.59 Å and 1 Cu at 2.76 Å, where Cu had 3 S at 2.23 to 2.29 Å and 1 Cu at 2.72 Å (of which 1 Cu is now 3.18 Å away), and lies 0.7 Å off the site. At a charge of −1, with four unpaired electrons and 86% of the atoms' spin on one Cr, it has 4 S at 2.31 to 2.63 Å and 1 Cu at 2.74 Å, where Cu had 3 S at 2.23 to 2.29 Å and 1 Cu at 2.72 Å (of which 1 Cu is now 3.51 Å away), and lies 0.9 Å off the site, and one S atom has moved 0.8 Å off its site.", "These energies put the crystal 12 meV per atom above its competing phases of other formulas, which is within the functional's error, so it is taken as level with them, which narrows the chemical potentials' range or fixes them.", "At a charge of 0 the defect can capture a hole from the valence-band top, which frees 0.99 eV. The atoms then move, by 4.5 amu^½ Å in mass-weighted distance, and give 0.23 eV to phonons, so the emission peaks at 0.76 eV. Of that relaxation, 0.04 eV is the correction for the cell's size, mostly for the ions' polarisation beyond it. The motion and its forces are only those within the cell. By the forces that set off that motion, the phonons' mean energy is 21 meV, and so the Huang–Rhys factor is 11. That makes the band 0.16 eV wide at half its height in the cold, and 0.26 eV at 300 K. The two states' parabolas cross 0.63 eV up, which is the classical barrier to capture without light. Any error in HSE06's gap passes into these energies. Stiff modes rule the phonons' mean energy, so the Huang–Rhys factor is a lower bound. This isn't the light of a transition within Cr's own d or f shells, which wasn't calculated. In our tests in GaN, this method's emission peaks were 0.15 to 0.9 eV too low.", "At a charge of −1 at least one starting structure didn't settle, or rearranged the whole cell, and is left out. Where Cr has a partly filled d or f shell, its levels are less sure, since r²SCAN misplaces such a shell.", "The level (+2/+1) lies inside r²SCAN's own valence band, and would leave the gap if it moved with that edge to HSE06's. Only the nearest neighbours are listed, so longer bonds may be left out.", "The remaining notes are on the crystal's structure and ground state.", "The ground state's band edges weren't searched for again with spin–orbit coupling, so its gap with that may be too wide."]}, "run_times": {"this_property": ["Our DFT code, r²SCAN single point (28 atoms, 24 k-points): 42 s on 4 vCPUs (AMD EPYC).", "Our DFT code, HSE06 single point with band energies (28 atoms, 36 k-points, bands at 4 k-points): 11 min on 32 vCPUs (Intel Xeon).", "Our DFT code, r²SCAN single point with band energies (28 atoms, 54 k-points, bands at 4 k-points): 18 s on 16 vCPUs (Intel Xeon).", "Our DFT code, r²SCAN DFPT Γ-point phonons, permittivity and Born charges with their ground state (28 atoms, 54 k-points, further k-points of its own for the field's response): 6.0 min on 16 vCPUs (AMD EPYC).", "pydefect, finite-size charge corrections, 34 runs: 2 to 4 s each on 4 vCPUs, summing to 85 s.", "Its runs, timed or not, include those on the perfect crystal, and any on an element, but not those behind its hull of competing phases."]}}